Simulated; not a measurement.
{"material": "amorphous Fe₇₄B₁₆Mo₁₀", "nominal_atomic_percent": {"B": 16.0, "Fe": 74.0, "Mo": 10.0}, "how_its_cells_were_made": "The learned potential PET-OMat-S 1.0 cooled 4 melts of about 100 atoms (starting temperature 2900 to 3200 K) at 79 to 88 K/ps, with its pressure corrected to DFT's, to 45% of their starting temperature, and then to 300 K in a few ps. VASP, in r²SCAN at one k-point, with collinear spin from a ferromagnetic start, then relaxed each glass's atoms and volume at 0 K. So fast a quench leaves more disorder than a real glass has, and the composition may really crystallise or unmix.", "cell": "Number 3 of 4. One cell's values scatter about the glass's.", "atoms_in_the_cell": {"B": 16, "Fe": 74, "Mo": 10}, "structure": {"method": "A learned potential's quench, relaxed in r²SCAN by VASP.", "cubic_cell_side_angstrom": 10.412, "positions_angstrom": {"B": [[3.56, 8.65, 8.46], [9.66, 8.5, 3.6], [7.72, 4.12, 5.88], [4.09, 5.91, 10.18], [9.69, 6.48, 8.27], [5.82, 7.68, 5.64], [2.84, 1.64, 2.98], [6.99, 2.16, 1.22], [4.83, 4.12, 2.86], [6.02, 0.99, 3.83], [7.52, 4.8, 9.98], [8.24, 9.95, 0.18], [1.95, 8.59, 5.63], [8.81, 3.45, 4.71], [7.36, 6.7, 2.48], [9.08, 6.98, 2.9]], "Fe": [[4.88, 10.13, 8.37], [1.51, 8.53, 3.72], [0.81, 1.97, 2.35], [2.58, 4.52, 9.48], [0.3, 7.87, 1.64], [0.68, 7.72, 7.48], [2.09, 0.07, 1.68], [2.19, 0.22, 4.68], [6.48, 0.79, 10.13], [10.38, 6.96, 4.92], [5.36, 3.54, 6.64], [6.39, 1.4, 7.81], [5.89, 6.31, 3.97], [1.99, 2.58, 5.0], [5.12, 0.52, 5.68], [9.67, 3.1, 6.75], [0.61, 6.38, 9.84], [6.85, 5.96, 6.37], [8.7, 8.03, 7.07], [8.74, 5.96, 0.93], [9.56, 3.61, 2.71], [4.35, 6.08, 2.14], [7.52, 2.31, 3.14], [6.56, 8.73, 10.34], [0.21, 1.85, 10.14], [7.95, 7.73, 4.66], [4.55, 6.19, 6.37], [3.72, 4.88, 4.6], [7.67, 9.71, 8.54], [5.77, 7.74, 7.98], [2.25, 6.55, 5.82], [6.77, 4.41, 1.88], [0.73, 1.13, 6.81], [8.19, 10.21, 4.06], [6.39, 3.13, 9.93], [6.21, 6.33, 0.4], [4.38, 7.85, 10.13], [8.64, 1.7, 8.79], [3.92, 7.69, 4.25], [8.63, 3.19, 0.61], [8.28, 5.31, 3.91], [2.15, 6.32, 3.36], [9.14, 5.6, 6.49], [8.83, 1.04, 1.63], [8.3, 8.68, 1.9], [0.02, 10.19, 2.91], [5.99, 9.13, 4.15], [2.99, 6.63, 8.36], [0.23, 5.62, 2.37], [0.94, 5.25, 7.42], [5.67, 8.15, 2.08], [10.35, 10.02, 0.5], [1.43, 2.84, 8.27], [6.8, 9.46, 6.38], [10.31, 9.37, 5.53], [7.38, 3.89, 7.91], [9.25, 8.1, 9.74], [4.13, 8.83, 6.32], [7.7, 6.4, 8.7], [2.2, 0.6, 9.25], [4.45, 4.17, 0.65], [2.36, 6.11, 0.86], [6.6, 0.02, 1.98], [2.54, 2.25, 0.53], [2.12, 9.59, 7.31], [0.68, 4.05, 0.63], [4.31, 10.27, 0.45], [8.81, 0.42, 6.7], [5.26, 5.15, 8.64], [4.31, 2.43, 4.44], [3.07, 4.22, 6.94], [10.27, 9.94, 8.4], [6.24, 4.0, 4.37], [4.17, 10.31, 3.2]], "Mo": [[3.08, 8.3, 1.81], [2.63, 3.86, 2.58], [7.27, 1.93, 5.61], [4.91, 2.03, 1.88], [9.97, 1.62, 4.53], [0.6, 4.47, 4.77], [1.79, 8.58, 9.87], [9.58, 4.37, 9.04], [3.36, 1.48, 6.9], [4.21, 2.47, 9.02]]}}, "density": {"method": "The volume that VASP's r²SCAN gave after the learned potential's quench.", "known_error": "Against 31 measured amorphous metals it was 3% high on average, and its root-mean-square error in a change was 9%.", "g_per_cm3": 7.75}}